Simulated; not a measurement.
{"formula": "Ba2PdSn6", "space_group": "P-3m1", "property": "electric field gradients and quadrupole couplings", "method": {"name": "r²SCAN", "program": "dft", "known_error": "In our tests on 74 crystals, 83 quadrupole couplings of various elements lay typically 10% from the measured ones, and within 25% four times in five, though small ones can be far off."}, "notes": ["Spin–orbit coupling is left out, which can move the gradients at and beside Sn. In our tests it moved some heavy elements' by next to nothing, and Bi's in Bi₂Se₃ by over half.", "The remaining notes are on the crystal's structure and ground state.", "r²SCAN puts grey tin, the reference for Sn, about 0.1 eV per atom too far below white tin, the metal (against the real difference in Mehl et al., arXiv:2010.07168). So a metal's formation energy can be about 0.1 eV too high for each Sn atom, as our fit to measured intermetallics also finds, with a wide scatter. That changes its energy above the hull only where elemental Sn is a competing phase."], "caution": "Some of these results are doubtful; see the notes after them.", "values": {"sites": null}, "structure": {"cell": {"a": 7.037, "c": 6.126}, "sites": [["Ba", "2d", "1/3", "2/3", 0.168], ["Pd", "1a", 0, 0, 0], ["Sn", "6i", 0.1623, 0.8377, 0.685]], "relaxed_in": "r²SCAN", "starting_structure": "a calculated one from the Alexandria database"}, "ground_state": {"method": "r²SCAN", "program": "dft", "energy_above_hull_meV_per_atom": 51, "magnetic_order": "none"}, "notes_on_the_results": {"notes": ["The gradients are for atoms at rest. Vzz is the tensor's principal value of largest size, in 10²¹ V/m², and η its asymmetry. C_Q is the size of eQVzz/h, for ¹³⁷Ba, which has spin 3/2 and Q = +236 mb (Stone, IAEA, INDC(NDS)-0833, 2021). None is given as a value, since a gradient at Ba didn't settle.", "The gradient at Ba didn't settle, since its Vzz of about +0.27 changes by 0.07 on a coarser mesh of k-points.", "Vzz at other sites: Pd −4.47, Sn −10.1.", "At another element's site that isn't called unsure, a coarser mesh of k-points may change the gradient by up to a quarter, or by 0.04 × 10²¹ V/m² where it is small."]}, "run_times": {"this_property": ["r²SCAN single point with electric field gradients, 2 runs (9 atoms): 12 s (900 k-points) and 20 s (1,944 k-points) on 16 vCPUs (AMD EPYC)."]}}